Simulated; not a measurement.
{"formula": "K3P6N11", "space_group": "P4_132", "property": "point defect", "of": {"defect": "N vacancy", "site": ["N", "12d", 0.125, 0.1976, 0.4476]}, "method": {"name": "DD-RSH-CAM supercell at one k-point, with the atoms held where r²SCAN left them after a search in PBEsol, and corrected for its size", "program": "VASP 6.6.1, with our DFT code for the band gap and the permittivities, and pydefect 0.10.1 for the correction", "known_error": "Seven anion vacancies' levels were 0.2 eV from measured ones on average."}, "notes": ["Charges from +3 to −3 were calculated, in a supercell of 80 atoms whose images lie 10.4 Å apart. There, at one mean-value k-point, away from Γ, VASP relaxed 21 defect structures with PBEsol, and then, with r²SCAN, the best at each charge that the defect held. A relaxation stops, often at its first step in the second functional, once it is predicted to gain under 4 meV more in the first or 8 meV in the second, and that gain is counted. One that runs out of steps may have up to 50 meV left. The size correction (after Kumagai and Oba) uses a static permittivity of 8.5. Of three sites it is on the one that is lowest at a charge of +3, by 0.38 and 0.73 eV in PBEsol. Its other charges were started only there, and on another site its levels may differ.", "Only the nearest neighbours are listed, so longer bonds may be left out.", "The remaining notes are on the crystal's structure and ground state.", "The gap in r²SCAN is typically 20 to 30% too narrow, by our tests."], "caution": "Some of these results are doubtful; see the notes after them.", "values": {"host_band_gap_eV": 6.95, "stable_charges": [1, 0, -1, -2, -3], "further_charges_may_be_stable": true, "transition_levels": [{"charges": "+1/0", "above_valence_band_eV": 4.24, "below_conduction_band_eV": 2.71}, {"charges": "0/-1", "above_valence_band_eV": 4.6, "below_conduction_band_eV": 2.35}, {"charges": "-1/-2", "above_valence_band_eV": 5.64, "below_conduction_band_eV": 1.3}, {"charges": "-2/-3", "above_valence_band_eV": 5.84, "below_conduction_band_eV": 1.1}]}, "structure": {"cell": {"a": 10.409}, "sites": [["K", "4a", 0.375, 0.375, 0.375], ["K", "8c", 0.7506, 0.7506, 0.7506], ["P", "24e", 0.0334, 0.8221, 0.5516], ["N", "8c", 0.2037, 0.2037, 0.2037], ["N", "12d", 0.125, 0.1976, 0.4476], ["N", "24e", 0.0139, 0.3556, 0.2791]], "relaxed_in": "r²SCAN", "starting_structure": "a calculated one from the Materials Project"}, "ground_state": {"method": "r²SCAN", "program": "our DFT code", "energy_above_hull_meV_per_atom": 0, "magnetic_order": "none"}, "notes_on_the_results": {"notes": ["VASP then ran DD-RSH-CAM on five of the defect's structures and on the perfect cell, with the atoms held. Those are the states that were stable in r²SCAN or might become so, and the hybrid hasn't tested any other charge. The valence-band top is the perfect cell's highest level, moved by r²SCAN's step from its k-point to the true top, and the gap of 6.9 eV is DD-RSH-CAM's by our DFT code. DD-RSH-CAM's share of exact exchange falls from 100% at short range to 31% at long range, which is the inverse of the crystal's electronic permittivity, and is half way between at 0.4 Å.", "As the Fermi level rises through the gap, the defect's charge seems to go from +1 to 0, then −1, then −2, then −3. (+1/0) lies 4.24 eV above the valence-band top and 2.71 eV below the conduction-band bottom. (0/−1) lies 4.60 eV above the valence-band top and 2.35 eV below the conduction-band bottom. (−1/−2) lies 5.64 eV above the valence-band top and 1.30 eV below the conduction-band bottom. (−2/−3) lies 5.84 eV above the valence-band top and 1.10 eV below the conduction-band bottom.", "Counting from the valence-band top, the study from r²SCAN's energies, in HSE06's gap of 5.4 eV, has (+1/0) at 3.03 eV; (0/−1) at 3.48 eV; (−1/−2) at 4.38 eV; (−2/−3) at 4.45 eV. That puts (+1/0) 2.36 eV, (0/−1) 1.92 eV, (−1/−2) 1.02 eV and (−2/−3) 0.95 eV below HSE06's conduction-band bottom.", "At a charge of +1, its 2 nearest P (at first 1.63 Å away) move by under 0.05 Å on average. At a charge of 0, with one unpaired electron and 68% of the atoms' spin on two P and one N, its 2 nearest P (at first 1.63 Å away) move by under 0.05 Å on average. At a charge of −1, its 2 nearest P (at first 1.63 Å away) move about 0.05 Å inwards. At a charge of −2, with one unpaired electron and 55% of the atoms' spin on one P, one P atom nearby moves 1.1 Å, and then has 2 N at 1.64 to 1.70 Å. At a charge of −3, one P atom nearby moves 1.0 Å, and then has 2 N at 1.68 Å, while one other P atom moves 1.0 Å.", "At a charge of −2, DD-RSH-CAM leaves a force of 0.8 eV/Å, net of any in the perfect cell, on an atom, so that state might gain up to some tenths of an eV by relaxing.", "The study in r²SCAN has these doubts, which the hybrid hasn't tested. A separate search, for the crystal's doping limits, found this defect lower, with a formation energy at the valence-band top of 5.43 eV at a charge of −1 and 9.84 eV at −2, though perhaps on another site. So a stable charge or a level may be missing or wrong here.", "The charge −2 is stable by only 0.10 eV, which is within this method's error, so it may not be stable at all."]}, "run_times": {"this_property": ["Our DFT code, r²SCAN DFPT permittivity and Born charges with their ground state (80 atoms, 3×3×3 k-mesh, further k-points of its own for the field's response): 56 s on 16 vCPUs (AMD EPYC).", "Our DFT code, RPA@r²SCAN dielectric matrix at one q-point with its ground state (80 atoms, 1 k-point, 4,705 empty bands, 100 eV screening cutoff): 27 min on 16 vCPUs (Intel Xeon).", "Our DFT code, DD-RSH-CAM single point (80 atoms, 4 k-points): 2.5 min on 32 vCPUs (AMD EPYC).", "Our DFT code, r²SCAN single point (80 atoms, 3×3×3 k-mesh): 14 s on 16 vCPUs (Intel Xeon).", "Our DFT code, HSE06 single point (80 atoms, 4 k-points): 1.7 min on 32 vCPUs (Intel Xeon).", "Our DFT code, r²SCAN single point with band energies (80 atoms, 3×3×3 k-mesh, bands at 4 k-points): 13 s on 16 vCPUs (AMD EPYC).", "Our DFT code, r²SCAN DFPT Γ-point phonons, permittivity and Born charges with their ground state (80 atoms, 3×3×3 k-mesh, further k-points of its own for the field's response): 4.7 min on 16 vCPUs (AMD EPYC).", "pydefect, finite-size charge corrections, 26 runs: 2 to 3 s each on 4 vCPUs, summing to 57 s.", "Its runs, timed or not, include those on the perfect crystal, and the semilocal search for the defect's structures."]}}